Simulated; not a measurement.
{"formula": "CuAuGa2O4", "space_group": "P-6m2", "property": "point defect", "of": {"defect": "Ba on Au's site"}, "method": {"name": "HSE06 supercell at one k-point, with the atoms held where r²SCAN left them after a search in PBEsol, and corrected for its size", "program": "VASP 6.6.1, with our DFT code for the band gap and the permittivities, and pydefect 0.10.1 for the correction"}, "notes": ["Charges from +1 to −1 were calculated, in a supercell of 96 atoms whose images lie 10.3 Å apart. There, at one mean-value k-point, away from Γ, VASP relaxed seven defect structures with PBEsol, and then, with r²SCAN, the best at each charge that the defect held. A relaxation stops, often at its first step in the second functional, once it is predicted to gain under 4 meV more in the first or 8 meV in the second, and that gain is counted. One that runs out of steps may have up to 50 meV left. The size correction (after Kumagai and Oba) uses a static permittivity of 8.1 to 12.3 by axis.", "Only the nearest neighbours are listed, so longer bonds may be left out.", "A shallow level's depth isn't the hybrid's own, since the model takes its mass and permittivity from the study in r²SCAN.", "The remaining notes are on the crystal's structure and ground state.", "r²SCAN binds monovalent Cu in oxides too weakly against divalent Cu and the metal, by about 0.1 eV for each Cu atom in our test against measurement. So it makes Cu₂O unstable against CuO and Cu, though the real one is stable.", "r²SCAN puts Cu's and Ag's filled d levels too high, so such a compound's gap is typically 0.8 to 1.5 eV too narrow, and can close."], "caution": "Some of these results are doubtful; see the notes after them.", "structure": {"cell": {"a": 2.986, "c": 11.879}, "sites": [["Cu", "1a", 0, 0, 0], ["Au", "1d", "1/3", "2/3", 0.5], ["Ga", "2i", "2/3", "1/3", 0.2402], ["O", "2g", 0, 0, 0.1556], ["O", "2h", "1/3", "2/3", 0.3236]], "relaxed_in": "r²SCAN", "starting_structure": "a calculated one from the Open Quantum Materials Database"}, "values": {"host_band_gap_eV": 1.49, "stable_charges": [1, 0], "further_charges_may_be_stable": true, "transition_levels": [{"charges": "+1/0", "above_valence_band_eV": 1.44, "below_conduction_band_eV": 0.05, "kind": "shallow donor"}]}, "ground_state": {"method": "r²SCAN", "program": "our DFT code", "energy_above_hull_meV_per_atom": 77, "magnetic_order": "none"}, "notes_on_the_results": {"notes": ["VASP then ran HSE06 on two of the defect's structures and on the perfect cell, with the atoms held. Those are the states that were stable in r²SCAN or might become so, and the hybrid hasn't tested any other charge. The valence-band top is the perfect cell's highest level, moved by r²SCAN's step from its k-point to the true top, and the gap of 1.5 eV is HSE06's by our DFT code. These values leave out spin–orbit coupling, which narrows the ground state's gap by 0.09 eV.", "As the Fermi level rises through the gap, the defect's charge goes from +1 to 0. (+1/0) is shallow: no deeper state of its electron was found, and a hydrogen-like model with a calculated band mass of 0.46 free-electron masses binds it by roughly 0.054 eV. No negative state was found to be stable in the gap.", "Counting from the valence-band top, the study from r²SCAN's energies, in the same gap, has (+1/0) shallow, about 0.054 eV from the conduction-band bottom by a hydrogen-like model.", "At a charge of +1, it has 2 O at 2.38 Å, where Au had 2 O at 2.10 Å.", "In HSE06 some of the charge is in a band at a charge of 0, so that state is left out.", "At a charge of −1 the extra electrons spread widely from each of the search's usual starting structures that settled in PBEsol, whose conduction band lies too low. So two distorted starting structures were relaxed again at a k-point where that band lies 0.86 eV higher. None gave a settled structure with those electrons localised in the gap. A DX centre isn't ruled out.", "These further numbers aren't settled. A state at a charge of 0 isn't counted, since some of the charge is in a band. If it is counted, then by HSE06's own states, at +1 and 0, (+1/0) lies 0.35 eV inside the conduction band. The energy of so spread an electron depends on the cell. At its one k-point, the perfect crystal's lowest empty level lies 0.56 eV above the conduction-band bottom, and the electron gains up to 0.12 eV by exchange with itself."], "on_the_method": {"known_error": "Twenty donors' levels were 0.13 eV from measured ones on average, but the eight deeper than 0.1 eV were 0.3 off and the worst 1.2."}}, "run_times": {"this_property": ["Our DFT code, r²SCAN single point (8 atoms, 128 k-points): 10 s on 4 vCPUs (Intel Xeon).", "Our DFT code, HSE06 single point with band energies (8 atoms, 243 k-points, bands at 2 k-points): 48 s on 16 vCPUs (Intel Xeon).", "Our DFT code, r²SCAN single point with band energies (8 atoms, 300 k-points, bands at 4 k-points): 9 s on 4 vCPUs (Intel Xeon).", "Our DFT code, r²SCAN DFPT Γ-point phonons, permittivity and Born charges with their ground state (8 atoms, 243 k-points, further k-points of its own for the field's response): 52 s on 16 vCPUs (Intel Xeon).", "pydefect, finite-size charge corrections, 7 runs: 2 to 4 s each on 4 vCPUs (Intel Xeon), summing to 19 s.", "Its runs, timed or not, include those on the perfect crystal, and the semilocal search for the defect's structures."]}}